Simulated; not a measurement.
{"formula": "Rh4Cu5", "space_group": "I4/mmm", "property": "optical response and colour of a metal", "method": {"name": "r²SCAN", "program": "dft", "known_error": "In our tests on 21 metals, its reflectance near 633 nm missed the measured one by 4 percentage points in the median, but by 19 to 28 in copper, TiN and AuAl₂, and in an earlier test by 38 in VN."}, "notes": ["The spectrum is that of independent particles, without local fields or spin–orbit coupling. The free electrons' damping isn't calculated, but taken as 0.1 eV. The transitions between bands are smeared by 0.1 eV, and their lifetimes, which would smooth peaks and dips, are left out.", "A reflectance is a flat surface's at normal incidence, and the colour is that of its mirror reflection in daylight. They and ε are means over polarisations. The film is free-standing and has that mean ε, and the sunlight is AM1.5G. The sphere is far smaller than the wavelength, and a value for a range is a mean over photon energy.", "r²SCAN puts the filled d bands of Cu too high, so any transitions from them begin too low, in a true metal by some tenths of an eV. These are the figures of the magnetic order that is given, and can change much with that order. The plasma energy and colour can be far off if the moments are false.", "The lowest plasmon is taken as the first energy at which ε₁ rises through zero with an ε₂ under 2, or under 5 if that zero is sharp. The strongest peak of energy loss can lie far higher. Over 8 eV ε₁ often grazes zero, so the plasmon can be many eV wide, and another zero could have counted. Its energy hasn't been tested against measurement."], "caution": "The crystal's structure or ground state is in some doubt; see the notes after the results.", "structure": {"cell": {"a": 7.751, "c": 3.779}, "sites": [["Rh", "8i", 0.331, 0, 0], ["Cu", "2a", 0, 0, 0], ["Cu", "8h", 0.3363, 0.3363, 0]], "relaxed_in": "r²SCAN", "starting_structure": "a calculated one from the Alexandria database"}, "values": {"unscreened_plasma_energy_of_free_electrons_eV": 4.37, "polarisation_of_plasmon_and_onset": "none, as they are those of the mean ε", "lowest_plasmon_eV": 22.57, "interband_onset_eV": null, "reflectance_percent": {"450 nm": 64, "550 nm": 70, "633 nm": 71, "650 nm": 71}, "permittivity_at_633_nm": {"ε1": -16, "ε2": 26}, "interband_ε2": {"0.5 eV": 153, "0.75 eV": 106, "1 eV": 60, "1.25 eV": 41, "1.5 eV": 37, "2 eV": 25, "3 eV": 13, "5 eV": 5.1}, "plasmonic_quality_−ε1/ε2_at_633_nm": 0.61, "colour_CIELAB": {"L*": 87, "a*": -1, "b*": 5, "C*": 5}, "sunlight_absorbed_by_an_opaque_piece_percent": 27, "daylight_through_a_10_nm_film_percent": 18, "width_of_hyperbolic_range_eV": 0.0, "absorption_of_a_small_sphere_in_water_um2_per_um3": {"400 to 700 nm": 13, "700 to 1350 nm": 3.0}, "mean_interband_ε2_from_800_to_2500_nm": 72}, "ground_state": {"method": "r²SCAN", "program": "dft", "energy_above_hull_meV_per_atom": 68, "magnetic_order": "ferromagnetic", "kind_of_order_is_decided_in_this_method": false}, "notes_on_the_results": {"notes": ["The mean ε₁ first rises through zero at 8.27 eV, but with an ε₂ of 2.6 that is too damped to count as a plasmon. With such a loss a zero counts only if its width is under a fifth of its energy, and this one's width is 7.36 eV. The lowest zero that is sharp, or has little loss, is the plasmon at 22.57 eV.", "The mean ε₂ of the transitions between bands is already over 1 at 0.3 eV, the lowest energy that is looked at, so no onset is given. A clear window, in which it stays under 1 just above the plasmon, is looked for only where the plasmon lies under 5 eV.", "At 633 nm, depending on the polarisation, it reflects 70% across c and 74% along c, a contrast of 4 points.", "The absorption of a small sphere of it in water has no strong, clear peak between 0.5 and 5 eV, but rises to 103 μm² per μm³ by 5 eV. The sphere's plasmon needs ε₁ near −3.5 and a small ε₂.", "The remaining notes are on the crystal's structure and ground state.", "The magnetic order is undecided, since the lowest states are too close to rank with confidence. DFT often gives a metal weak moments that the real one lacks, so this one's may not be real."]}, "run_times": {"this_property": ["r²SCAN single point with independent-particle optics (9 atoms, 1,029 k-points, 143 bands, k·p interpolation between the k-points, spin-polarised): 92 s on 16 vCPUs (Intel Xeon)."]}}